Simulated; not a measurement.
{"material": "amorphous SiO₂/largely crystalline HfO₂ with an oxide layer of 75% Ge and 25% Ca", "family": "dipole layers between amorphous silica and largely crystalline hafnia", "design": {"dopant": "Ge", "codopant": "Ca", "share": 25}, "added_cations_1e14_per_cm2": {"Ca": 1.81, "Ge": 5.44}, "method": "Learned potentials made this structure. NEP89 quenched the two films, and PET-MAD relaxed them, and then, with every mass set to 25 u, melted the middle of the stack at 5000 K, held it at 3200 K for 4.5 ps, cooled it to 1400 K in 9 ps and then to 100 K, and relaxed it. r²SCAN at 500 eV (PAW, Γ point, dipole correction) then relaxed it for up to 12 steps, towards 0.12 eV/Å. Atoms tagged 0 stayed where the potentials put them, and those tagged 2 moved as one body. The undoped stacks' and crystalline oxides' values were calculated beforehand in the DFT code, with the same PAW files. A threshold shift is the vacuum step of a blank, which is the same stack with a layer of HfO₂, less this stack's.", "check_against_measurements": "This method missed its check: for six elements, differences between mean shifts were 0.32 V off, where 0.25 was allowed and predicting no change gives 0.44. That supports a large change's direction, and not its size. The other quantities are unchecked. No measured shift was compared for Ca. No measured shift was compared for Ge.", "limits": "There is no silicon channel, gate metal or fixed charge, and the layer was put at the interface by hand. The potentials have no explicit long-range electrostatics. PET-MAD's energies favour large dipoles more than r²SCAN's do, so it probably exaggerates differences between layers. The slab's free faces can set its gap. The melt's height is fixed by an assumed volume for each oxide, which the added thickness mostly repeats.", "note": "This is one small glass. Its step scatters from glass to glass by 0.6 to 1.2 V, depending on the layer, so only the mean of many is a prediction. A state's shares are as the DFT code divides it among the atoms, and another division would give other shares.", "zero_of_the_shifts": "The blank only adds HfO₂ to HfO₂, which should shift nothing, yet its vacuum step lies 0.26 ± 0.05 V from that of the stack with no layer, for an unknown cause. So the zero of these shifts is unsure by about that much, and those from the blank were mostly more negative than the measured ones. This layer's mean shift is negative from the blank and positive from the stack with no layer, so the calculation doesn't show which way it moves a threshold.", "threshold_shift_of_all_cells_V": {"mean": -0.26, "standard_error": 0.087, "cells": 128, "mean_from_the_stack_with_no_layer": 0.005}, "r2SCAN": {"vacuum_step_hafnia_less_silica_eV": -0.952, "slab_gap_eV": 3.901, "highest_filled_state_shares": {"O": 0.95, "Si": 0.0, "Hf": 0.05, "Ge": 0.0, "Ca": 0.0}, "lowest_empty_state_shares": {"O": 0.58, "Si": 0.03, "Hf": 0.18, "Ge": 0.18, "Ca": 0.03}, "threshold_shift_V": -0.055, "largest_force_left_eV_per_angstrom": 0.079, "dopants": {"Ca": {"effective_coordination_number": 4.77, "oxygen_bond_angstrom": 2.394, "share_of_its_oxygens_on_Si": 0.3, "share_of_its_oxygens_on_Hf": 0.4}, "Ge": {"effective_coordination_number": 4.13, "oxygen_bond_angstrom": 1.77, "share_of_its_oxygens_on_Si": 0.15, "share_of_its_oxygens_on_Hf": 0.55}}, "Si_O_Si_bridges": 46, "oxygens_on_one_Si": 4, "O_O_bonds": 0}, "structure_from_the_learned_potentials": {"cell_angstrom": [10.5, 10.5, 29.0], "elements": "O Si O Si O O O O O O Si O Si O O O O Si O Si O O O Si O O Si O O O O Si Si Si O O Si O Si O O O O O O O Si Si Si O Si O Si Si O Si O O O O Si O Si Si O O O O O O Si O O Hf O O Hf Hf Hf Hf O Hf O O Hf O Hf Hf Hf Hf O Hf O O O Hf O O Hf Hf O O O O O O O O O O O Hf Hf O O O O O Hf O Hf Hf O Hf Hf O O O Hf O O O O O O O Hf O O O O O O O O O O Ge O Ge O Ca Ge O O O Ge O O Ca Ge O O O O Ge", "tags": "0111001110100100101001000110011000001110001100011101000001111011111110112112122221121222211112211221122221221212112122212112111222211211111212111111111111111111111111", "positions_angstrom": [[3.092, 1.121, 7.587], [0.566, 9.292, 10.495], [5.468, 5.945, 9.605], [6.689, 10.353, 10.596], [2.183, 6.984, 5.796], [3.866, 6.94, 7.836], [1.848, 2.178, 9.639], [10.028, 8.378, 9.615], [4.966, 0.76, 13.367], [9.058, 6.115, 8.505], [4.081, 10.488, 12.241], [5.565, 9.463, 7.428], [1.804, 0.98, 8.552], [0.288, 5.976, 10.517], [3.583, 2.873, 5.773], [0.832, 9.074, 6.434], [9.152, 2.82, 10.464], [8.568, 6.41, 6.994], [1.597, 10.116, 9.528], [7.041, 9.083, 7.99], [3.903, 4.361, 8.07], [1.264, 8.183, 11.488], [1.005, 6.893, 8.107], [4.42, 4.039, 6.555], [9.868, 6.897, 6.105], [7.451, 5.854, 11.688], [9.023, 10.489, 12.57], [9.535, 0.22, 5.426], [8.294, 2.97, 8.055], [5.198, 6.904, 17.938], [9.319, 7.49, 15.662], [8.001, 0.454, 5.959], [0.483, 0.132, 6.161], [3.167, 1.306, 5.982], [6.786, 10.088, 5.221], [8.024, 4.979, 6.372], [3.272, 5.047, 11.611], [7.94, 5.745, 14.325], [8.591, 5.64, 12.861], [7.524, 7.674, 7.236], [7.779, 2.079, 5.78], [0.487, 0.898, 7.607], [6.99, 9.107, 9.591], [9.919, 6.584, 12.777], [7.997, 10.326, 7.488], [5.934, 3.531, 6.762], [3.774, 6.914, 6.192], [7.774, 2.722, 9.615], [2.12, 2.245, 11.239], [2.814, 0.892, 11.77], [7.532, 3.424, 6.704], [5.937, 2.751, 15.232], [3.947, 5.738, 8.943], [5.308, 9.598, 5.831], [4.627, 8.132, 5.48], [0.841, 7.464, 6.583], [4.285, 0.281, 5.414], [10.207, 10.283, 11.464], [7.599, 10.092, 11.908], [9.21, 9.822, 14.003], [9.659, 2.8, 11.982], [4.343, 5.45, 5.728], [10.329, 6.815, 9.222], [6.163, 5.209, 10.885], [7.088, 1.263, 9.87], [2.097, 5.766, 12.486], [3.122, 3.451, 11.586], [2.936, 5.698, 10.156], [9.139, 4.086, 12.824], [1.712, 0.873, 5.349], [0.823, 6.669, 11.925], [8.942, 1.616, 12.848], [3.784, 3.139, 21.773], [8.481, 9.59, 15.859], [4.878, 5.203, 11.957], [8.984, 8.385, 23.727], [1.613, 8.735, 18.521], [10.281, 3.134, 23.355], [2.37, 8.387, 22.254], [5.033, 3.135, 23.357], [6.505, 10.135, 21.965], [9.029, 3.25, 19.568], [7.803, 3.237, 17.983], [9.033, 6.634, 21.769], [9.123, 9.932, 19.574], [8.984, 1.387, 23.727], [10.281, 6.634, 23.355], [10.282, 10.134, 23.356], [7.618, 1.385, 22.252], [9.0, 6.698, 19.63], [0.62, 10.496, 19.284], [6.516, 4.996, 18.268], [3.892, 8.343, 15.491], [9.033, 10.133, 21.77], [3.735, 8.388, 23.73], [5.126, 8.716, 16.988], [0.746, 2.6, 12.018], [3.735, 4.891, 23.731], [2.369, 4.888, 22.256], [1.439, 4.974, 18.328], [2.647, 8.411, 20.25], [0.925, 4.885, 23.777], [3.735, 1.388, 23.73], [8.985, 4.886, 23.728], [1.256, 6.637, 21.966], [9.126, 9.646, 17.662], [9.035, 3.135, 21.769], [6.178, 8.384, 23.775], [2.638, 1.602, 19.968], [6.506, 3.134, 21.966], [7.947, 8.39, 20.144], [5.032, 10.134, 23.356], [6.343, 1.508, 17.627], [10.428, 8.042, 19.431], [6.177, 1.384, 23.778], [5.299, 3.365, 17.808], [1.256, 3.135, 21.968], [1.256, 10.137, 21.967], [7.619, 4.885, 22.252], [0.298, 2.796, 18.655], [2.368, 1.386, 22.256], [4.011, 6.799, 19.687], [2.804, 3.607, 17.866], [7.618, 8.385, 22.252], [4.634, 10.035, 19.811], [2.565, 4.842, 20.128], [8.321, 1.324, 19.907], [3.784, 10.136, 21.772], [5.032, 6.634, 23.355], [6.505, 6.634, 21.965], [3.784, 6.638, 21.771], [5.107, 5.005, 19.758], [6.423, 5.358, 16.248], [0.927, 8.385, 23.779], [5.026, 0.452, 16.302], [2.389, 6.758, 18.334], [4.008, 3.269, 19.517], [3.199, 2.356, 15.085], [5.26, 1.539, 19.52], [0.927, 1.384, 23.779], [7.776, 4.908, 20.06], [6.177, 4.884, 23.777], [5.264, 8.275, 20.232], [3.606, 9.416, 18.189], [1.997, 10.472, 14.556], [1.092, 8.548, 16.63], [6.196, 10.025, 18.294], [4.783, 1.499, 14.917], [1.426, 7.611, 14.215], [1.41, 1.468, 18.709], [8.13, 6.345, 17.784], [4.356, 4.268, 15.954], [2.678, 8.872, 14.368], [5.117, 10.302, 11.001], [0.19, 2.166, 15.343], [10.232, 5.076, 19.414], [7.722, 6.554, 15.943], [6.713, 3.795, 10.258], [0.842, 5.589, 16.419], [8.518, 2.716, 15.084], [1.696, 1.414, 15.523], [2.007, 0.874, 17.193], [7.735, 0.895, 16.194], [6.932, 8.224, 15.917], [3.547, 9.072, 12.827], [0.573, 7.162, 15.73]]}, "structure_after_r2SCAN": {"cell_angstrom": [10.5, 10.5, 29.0], "elements": "O Si O Si O O O O O O Si O Si O O O O Si O Si O O O Si O O Si O O O O Si Si Si O O Si O Si O O O O O O O Si Si Si O Si O Si Si O Si O O O O Si O Si Si O O O O O O Si O O Hf O O Hf Hf Hf Hf O Hf O O Hf O Hf Hf Hf Hf O Hf O O O Hf O O Hf Hf O O O O O O O O O O O Hf Hf O O O O O Hf O Hf Hf O Hf Hf O O O Hf O O O O O O O Hf O O O O O O O O O O Ge O Ge O Ca Ge O O O Ge O O Ca Ge O O O O Ge", "tags": "0111001110100100101001000110011000001110001100011101000001111011111110112112122221121222211112211221122221221212112122212112111222211211111212111111111111111111111111", "positions_angstrom": [[3.092, 1.121, 7.587], [0.583, 9.321, 10.449], [5.474, 5.922, 9.597], [6.744, 10.38, 10.587], [2.183, 6.984, 5.796], [3.866, 6.94, 7.836], [1.804, 2.214, 9.593], [10.03, 8.397, 9.592], [4.975, 0.931, 13.273], [9.058, 6.115, 8.505], [4.121, 10.596, 12.173], [5.565, 9.463, 7.428], [1.804, 0.98, 8.552], [0.296, 6.006, 10.519], [3.583, 2.873, 5.773], [0.832, 9.074, 6.434], [9.222, 2.932, 10.401], [8.568, 6.41, 6.994], [1.638, 10.111, 9.488], [7.041, 9.083, 7.99], [3.903, 4.361, 8.07], [1.305, 8.23, 11.43], [1.005, 6.893, 8.107], [4.42, 4.039, 6.555], [9.868, 6.897, 6.105], [7.444, 5.911, 11.698], [9.077, 10.597, 12.494], [9.535, 0.22, 5.426], [8.294, 2.97, 8.055], [5.24, 7.23, 17.818], [9.319, 7.764, 15.548], [8.001, 0.454, 5.959], [0.483, 0.132, 6.161], [3.167, 1.306, 5.982], [6.786, 10.088, 5.221], [8.024, 4.979, 6.372], [3.276, 5.102, 11.597], [8.077, 5.803, 14.333], [8.633, 5.733, 12.826], [7.524, 7.674, 7.236], [7.779, 2.079, 5.78], [0.487, 0.898, 7.607], [7.014, 9.12, 9.588], [9.931, 6.711, 12.733], [7.997, 10.326, 7.488], [5.934, 3.531, 6.762], [3.774, 6.914, 6.192], [7.814, 2.76, 9.624], [2.13, 2.307, 11.18], [2.852, 0.96, 11.652], [7.532, 3.424, 6.704], [5.892, 3.072, 14.993], [3.947, 5.738, 8.943], [5.308, 9.598, 5.831], [4.627, 8.132, 5.48], [0.841, 7.464, 6.583], [4.285, 0.281, 5.414], [10.239, 10.363, 11.371], [7.652, 10.105, 11.897], [9.347, 9.989, 13.934], [9.705, 2.896, 11.925], [4.343, 5.45, 5.728], [10.328, 6.827, 9.218], [6.171, 5.228, 10.898], [7.173, 1.288, 9.883], [2.1, 5.812, 12.476], [3.136, 3.513, 11.508], [2.937, 5.762, 10.151], [9.203, 4.193, 12.762], [1.712, 0.873, 5.349], [0.849, 6.74, 11.906], [8.927, 1.72, 12.729], [3.886, 3.459, 21.627], [8.507, 9.879, 15.738], [4.879, 5.245, 11.961], [9.087, 8.705, 23.582], [1.685, 9.033, 18.347], [10.383, 3.454, 23.21], [2.472, 8.706, 22.109], [5.135, 3.454, 23.211], [6.607, 10.454, 21.819], [9.078, 3.553, 19.419], [7.85, 3.506, 17.816], [9.136, 6.954, 21.624], [9.212, 10.248, 19.436], [9.086, 1.707, 23.581], [10.383, 6.954, 23.209], [10.385, 10.453, 23.21], [7.72, 1.704, 22.106], [9.054, 7.001, 19.482], [0.704, 10.791, 19.168], [6.552, 5.258, 18.119], [3.891, 8.574, 15.411], [9.135, 10.453, 21.624], [3.838, 8.707, 23.585], [5.168, 9.004, 16.845], [0.783, 2.66, 11.996], [3.837, 5.211, 23.586], [2.471, 5.208, 22.11], [1.484, 5.27, 18.227], [2.729, 8.746, 20.094], [1.028, 5.205, 23.632], [3.837, 1.708, 23.584], [9.087, 5.206, 23.582], [1.358, 6.956, 21.821], [9.2, 10.069, 17.508], [9.137, 3.455, 21.623], [6.28, 8.704, 23.63], [2.693, 1.911, 19.811], [6.609, 3.454, 21.821], [8.038, 8.703, 19.994], [5.135, 10.454, 23.211], [6.364, 1.782, 17.475], [10.478, 8.329, 19.207], [6.279, 1.704, 23.632], [5.328, 3.642, 17.642], [1.358, 3.455, 21.822], [1.358, 10.456, 21.822], [7.722, 5.204, 22.106], [0.346, 3.085, 18.534], [2.47, 1.706, 22.11], [4.079, 7.107, 19.54], [2.826, 3.889, 17.731], [7.72, 8.705, 22.107], [4.68, 10.329, 19.669], [2.638, 5.153, 19.986], [8.393, 1.634, 19.797], [3.886, 10.456, 21.626], [5.134, 6.954, 23.21], [6.607, 6.954, 21.819], [3.887, 6.957, 21.626], [5.165, 5.295, 19.603], [6.383, 5.678, 16.122], [1.029, 8.705, 23.634], [5.002, 0.78, 16.182], [2.438, 7.061, 18.203], [4.063, 3.56, 19.366], [3.163, 2.614, 14.902], [5.311, 1.843, 19.38], [1.029, 1.704, 23.634], [7.828, 5.208, 19.906], [6.279, 5.203, 23.632], [5.332, 8.586, 20.09], [3.658, 9.726, 18.034], [2.016, 10.695, 14.398], [1.12, 8.822, 16.463], [6.243, 10.325, 18.137], [4.765, 1.783, 14.762], [1.465, 7.768, 14.111], [1.467, 1.763, 18.549], [8.167, 6.604, 17.639], [4.345, 4.554, 15.803], [2.671, 9.076, 14.289], [5.173, 10.366, 10.959], [0.164, 2.368, 15.172], [10.284, 5.368, 19.305], [7.74, 6.817, 15.831], [6.747, 3.814, 10.294], [0.803, 5.867, 16.354], [8.506, 3.044, 14.987], [1.681, 1.645, 15.349], [2.001, 1.13, 17.026], [7.695, 1.168, 15.976], [6.957, 8.498, 15.771], [3.581, 9.196, 12.769], [0.56, 7.417, 15.615]]}, "run_times": ["melt and quench of 2 cells with the learned potential PET-MAD, 64 runs (166 atoms): 2,285 to 4,811 s each on 4 vCPUs (AMD EPYC, Intel Xeon).", "r²SCAN relaxation, 128 runs (166 atoms): 95 to 694 s each on 16 vCPUs (AMD EPYC, Intel Xeon).", "HSE06 single point, 4 runs (166 atoms): 393 to 558 s each on 16 vCPUs (AMD EPYC)."]}